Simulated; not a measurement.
{"formula": "PbMnIn2I6", "space_group": "R3", "property": "magnetic ground state among collinear orders", "method": {"name": "r²SCAN+U+rVV10 (U = 1.7 eV on Mn)", "program": "dft", "known_error": "On oxides and halides with a U in our tests, it told rightly whether a magnet has a net moment or is an antiferromagnet in 158 of 184, missed measured ordered moments by 0.3 μB on average, and gave an order to 10 of 11 that really have none."}, "notes": ["The moments are spins alone, and a site's is that within a sphere whose radius is about 0.4 of its atom's shortest bond.", "The values with spin–orbit coupling rest on a further run, with no atom moved and the spins started along c. All the others leave it out.", "In our tests on five chlorides and bromides, the gap in r²SCAN with a U was up to 1.5 eV too narrow.", "With spin–orbit coupling a gap in r²SCAN+U+rVV10 is usually too narrow, so it needn't be nearer the real one than the gap without."], "caution": "Some of these results are doubtful; see the notes after them.", "structure": {"cell": {"a": 8.304, "c": 20.404}, "sites": [["Pb", "3a", 0, 0, 0], ["Mn", "3a", 0, 0, 0.4983], ["In", "3a", 0, 0, 0.2869], ["In", "3a", 0, 0, 0.7919], ["I", "9b", 0.0129, 0.4108, 0.2407], ["I", "9b", 0.0803, 0.719, 0.0789]], "relaxed_in": "r²SCAN+U+rVV10 (U = 1.7 eV on Mn)", "starting_structure": "a calculated one from the Alexandria database"}, "values": {"magnetic_order": "antiferromagnetic", "kind_of_order_is_decided_in_this_method": true, "net_moment_μB_per_formula_unit": 0.0, "site_moments_μB": {"Mn": [4.6, -4.6]}, "with_spin_orbit": {"sizes_of_spin_moments_μB": {"Mn": 4.6}}, "without_it_on_the_same_k_points": {"sizes_of_spin_moments_μB": {"Mn": 4.6}}, "list_of_orders": [{"order": "the ground state's order (spins opposed in 2/3 of the Mn–Mn pairs at 8.30 Å and 1/3 at 8.32 Å)", "energy_meV_per_magnetic_atom": -6.0}, {"order": "spins opposed in none of the Mn–Mn pairs at 8.30 Å and all at 8.32 Å", "energy_meV_per_magnetic_atom": -5.6}, {"order": "spins opposed in 2/3 of the Mn–Mn pairs at 8.30 Å and 2/3 at 8.32 Å", "energy_meV_per_magnetic_atom": -0.4}, {"order": "parallel spins", "energy_meV_per_magnetic_atom": 0}]}, "ground_state": {"method": "r²SCAN+U+rVV10", "program": "dft", "energy_above_hull_meV_per_atom": 75}, "notes_on_the_results": {"notes": ["By their coarse meshes of k-points, the list's energies can be several meV off.", "Spins are opposed in 2/3 of the Mn–Mn pairs at 8.30 Å and in 1/3 at 8.32 Å. The spins form alternating (101) layers, 6.8 Å apart.", "This is the lowest state found from four collinear starts. The list's distances and energies, per Mn, are from rougher runs with fewer k-points, on the structure relaxed from parallel spins. With the full k-points, and relaxed only where that promised a gain, this state lies 2.5 meV per Mn below parallel spins.", "The ground state's band edges weren't searched for again with spin–orbit coupling, so its gap with that may be too wide."]}}